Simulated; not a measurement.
{"material": "amorphous Ge₃₃Ga₁₇Se₅₀", "family": "infrared chalcogenide glasses", "design": {"base": "Se", "second": "Ge", "second_percent": 33, "third": "Ga", "third_percent": 17, "fourth": null, "fourth_percent": 0}, "nominal_atomic_percent": {"Ga": 17.0, "Ge": 33.0, "Se": 50.0}, "method": "A learned potential (a NEP) cooled 6 melts of about 100 atoms (starting temperature 1200 K) at 0.7 K/ps, under 0.3 GPa, and another, PET-MAD, annealed them. r²SCAN+rVV10 then relaxed each glass's atoms and volume at 0 K. The melts were cooled under a load, which was chosen to bring six trial glasses near their measured densities. So fast a quench leaves more disorder than a real glass has, and the composition may really crystallise or unmix. VASP then calculated the cells in r²SCAN+rVV10 at one k-point, without spin. A cell counts as relaxed if no force is over 0.15 eV/Å. A learned potential proposes how the ions follow a strain or a field, and directions in which it slides are pinned. That can leave one cell's modulus a fifth too high. The moduli are Voigt's averages, an upper bound. Neighbours are counted within 0.4 Å of the sum of their covalent radii but not across four-membered rings, and their means are over the atoms. The mean bond length averages each kind of bond's median. The formation energy is from the elements' crystals and molecules, whose runs had their own cutoff and k-meshes, with no correction. The electrons' responses are plain r²SCAN's. The spectrum is of independent electrons on a finer mesh, with the empty bands raised by HSE06's shift. Tauc's line is fitted where α is 100,000 to 400,000 per cm. The index is at 1550 nm, from that spectrum alone. The index leaves out the defects' absorption, below the Tauc gap or under 0.25 eV in r²SCAN. A nearly gapless cell's index can be a fifth from the others'.", "check_against_measurements": {"summary": "Against measurements on chalcogenide films and glasses, this method's mean error, and its root-mean-square error in a change, were: density 3% low and 4% (32 cases, and 1 with no value); Young's modulus 14% low and 20% (32 cases); index 7% high and 11% (18 cases); dielectric constant κ 4% high and 24% (8 cases, and 2 with no value); Tauc gap 22% low and 29% (27 cases). Over amorphous materials of all sorts, they were 1% high and 2% for 50 bond lengths, and 1% high and 13% for 53 coordination numbers. Between like materials the Tauc gap did no better than predicting no change. There were too few cases to judge dielectric constant κ. No formation energy or thermal conductivity was compared.", "properties": {"density": {"bar": "met", "least_change_taken_as_resolved": "10%"}, "Young's modulus": {"bar": "missed, with an error in a change of 20%, against a bar of 13% and 44% for predicting no change", "least_change_taken_as_resolved": "22%"}, "refractive index": {"bar": "missed, with an error in a change of 11%, against a bar of 3.5% and 22% for predicting no change", "least_change_taken_as_resolved": "13%"}, "mean bond length": {"bar": "missed, with an error in a change of 2.7% among films, against a bar of 2% and 22% for predicting no change", "least_change_taken_as_resolved": "4%"}, "mean coordination number": {"bar": "missed, with an error in a change of 13% (15% among films), against a bar of 10% and 69% for predicting no change", "least_change_taken_as_resolved": "17%"}}, "failed": {"Tauc gap, between like materials": "an error in a change of 29%, against a bar of 9% and 24% for predicting no change"}}, "remarks": ["Tauc's line is fitted to the cells' mean r²SCAN spectrum of independent electrons, raised by that much, where α is 100,000 to 400,000 cm⁻¹."], "density_g_per_cm3": {"mean": 4.897, "standard_error": 0.016, "cells": 6}, "youngs_modulus_gpa": {"mean": 40.534, "standard_error": 0.925, "cells": 6}, "refractive_index": {"mean": 3.489, "standard_error": 0.047, "cells": 4}, "static_dielectric_constant": {"mean": 18.537, "standard_error": 1.308, "cells": 3}, "tauc_gap_ev": {"mean": 0.95, "standard_error": 0.028, "cells": 4}, "mean_coordination": {"mean": 3.187, "standard_error": 0.011, "cells": 6}, "mean_bond_length_angstrom": {"mean": 2.487, "standard_error": 0.005, "cells": 6}, "formation_energy_ev_per_atom": {"mean": -0.29, "standard_error": 0.005, "cells": 6}, "reuss_lower_bound_on_youngs_modulus_gpa": 38.929, "neighbours": {"Ga": {"Ge": {"number": 0.353, "median_distance_angstrom": 2.509}, "Se": {"number": 3.667, "median_distance_angstrom": 2.435}}, "Ge": {"Ga": {"number": 0.182, "median_distance_angstrom": 2.509}, "Ge": {"number": 1.364, "median_distance_angstrom": 2.546}, "Se": {"number": 2.076, "median_distance_angstrom": 2.512}}, "Se": {"Ga": {"number": 1.247, "median_distance_angstrom": 2.435}, "Ge": {"number": 1.37, "median_distance_angstrom": 2.512}}}, "spectrum": {"note": "Near and below the gap it includes the defect states that so fast a quench leaves.", "photon_energy_ev": [0.5, 1.0, 1.5, 2.0, 2.5, 3.0, 3.5, 4.0], "epsilon_2": [0.003, 3.764, 3.975, 4.719, 6.699, 8.552, 10.019, 11.305]}, "notes_on_the_results": {"remarks": ["Cell 4 gave no response to a field. Its Born charges missed their sum rule by over 0.1 e an atom, as a stalled run's can, and it is left out.", "HSE06's highest filled and lowest empty levels at Γ, which may be a defect's, lie 1.03, 1.02, 0.85, 0.98 eV apart in the cells. It puts the six levels on each side of the gap 0.36 eV further apart, on average, than r²SCAN does.", "The cells' own indices are 3.458, 3.554, 3.571, 3.368, and those cells' mean density is 4.903 g/cm³."]}, "run_times": ["melt and quench on a learned NEP in LAMMPS, and an anneal on PET-MAD-S 1.6, 6 runs (96 to 104 atoms): 741 to 1,239 s each on 4 vCPUs (AMD EPYC, Intel Xeon).", "r²SCAN+rVV10 relaxation in VASP, 6 runs (96 to 104 atoms): 393 to 1,763 s each on 16 vCPUs (AMD EPYC, Intel Xeon).", "r²SCAN response to a field in VASP, 4 runs (96 to 104 atoms): 1,826 to 6,148 s each on 16 vCPUs (AMD EPYC).", "r²SCAN+rVV10 force constants in VASP, 3 runs (96 to 104 atoms): 372 to 769 s each on 16 vCPUs (AMD EPYC, Intel Xeon).", "r²SCAN+rVV10 elastic constants in VASP, 6 runs (96 to 104 atoms): 602 to 1,811 s each on 16 vCPUs (AMD EPYC, Intel Xeon).", "HSE06 levels in VASP, 4 runs (96 to 104 atoms): 152 to 265 s each on 16 vCPUs (AMD EPYC, Intel Xeon).", "r²SCAN optical spectrum in VASP, 4 runs (96 to 104 atoms): 328 to 781 s each on 16 vCPUs (AMD EPYC, Intel Xeon)."]}